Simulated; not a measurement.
{"material": "Pm-3m VIr₃(100) on Fm-3m ScAs(100)", "family": "joints between two conductors", "design": {"substrate": "ScAs", "film": "VIr3", "fit": 1}, "method": "One abrupt interface between two stoichiometric slabs in vacuum, at 0 K, with the film strained to the substrate. Indices are on the axes of each space group's standard setting. Each crystal was relaxed beforehand in r²SCAN+rVV10 in VASP. The learned potential PET-MAD ranked its faces and endings, and with D3 chose the arrangement, and but for magnetic metals and some other magnets set the film's thinning and inner displacements and each slab's far face, which DFT holds as they are. r²SCAN+rVV10 in our DFT code (PAW, 480 eV, dipole correction) relaxed up to 6 Å on each side of the interface, and the same atoms of each slab alone, for up to three pairs of endings. The values are those of the pair with the highest work of separation less the cost of its two cuts, which is the potential's less what the bare slabs gain in DFT.", "check_against_measurements": {"summary": "The works were compared with published values for 30 pairs. The 6 pairs of solid elements, whose values rest on estimated surface energies, were 0.27 J/m² off (root mean square), but the 24 of a metal on a carbide, nitride or boride, mostly measured as liquid drops and then raised by 28% (the median by which the solid metals' calculated surface energies exceed their liquids' measured surface tensions), were 1.3 J/m² too high on average, and their differences hardly beat predicting none (1.15 against 1.26 J/m²). The work functions of 41 faces, nearly all of elements, were 0.31 eV off, and 0.11 eV too low on average. Works between other compounds, and the distance, are unchecked. About a fifth of the library was added after this comparison: most of its magnets, ordered alloys and semimetals, every crystal of over 24 atoms, and those with Pr, Nd or a noble gas.", "properties": {"work of separation": {"bar": "missed, with an error in a change of 1.18 J/m², against a bar of 0.45 and 1.44 for predicting no change", "least_change_taken_as_resolved": "1.45 J/m²"}, "contact potential": {"bar": "missed, with an error in a change of 0.41 eV, against a bar of 0.30 and 0.82 for predicting no change", "least_change_taken_as_resolved": "0.45 eV"}}}, "warnings": ["Nothing tests how far the two crystals would react in time, or whether this interface could be grown. Other faces, endings or oxygen contents can give very different values."], "caution": "Some of these results are doubtful; see the notes after them.", "substrate": {"formula": "ScAs", "space_group": "Fm-3m", "lattice_lengths_A": [5.47, 5.47, 5.47], "face": "(100)", "cells_in_the_ending": 1, "outer_planes_before_relaxing": "ScAs, ScAs at 2.7 Å", "on_the_relaxed_bare_face": "each element's outermost atom lies at a depth of 0.0 Å for As and 0.2 Å for Sc", "bare_work_function_eV": 4.34}, "film": {"formula": "VIr3", "space_group": "Pm-3m", "lattice_lengths_A": [3.8, 3.8, 3.8], "face": "(100)", "cells_in_the_ending": 1, "outer_planes_before_relaxing": "VIr, Ir₂ at 1.9 Å", "on_the_relaxed_bare_face": "each element's outermost atom lies at a depth of 0.0 Å for Ir and 0.0 Å for V", "note": "The lattice lengths are the unstrained crystal's, and the bare levels the strained film's.", "bare_work_function_eV": 5.16}, "fit": "1 cell of VIr₃(100) on 1 of ScAs(100), with [001] along [011], in 15.0 Å² and 26 atoms; the film is strained by +1.8% and +1.8% in the plane and −1.1% along its normal", "values": {"work_of_separation_J_per_m2": 3.92, "shortest_distance_across_A": 2.54, "contact_potential_eV": 0.82}, "standard_errors": {"work_of_separation_J_per_m2": 0.04, "contact_potential_eV": 0.02, "shortest_distance_across_A": 0.05}, "definitions": {"work_of_separation_J_per_m2": "The energy to part the interface into two relaxed slabs, with the film still strained.", "shortest_distance_across_A": "The shortest distance between an atom of the substrate and one of the film.", "contact_potential_eV": "The film's work function less the substrate's, on the bare faces that join.", "standard_errors": "Rough allowances for tied endings, a field in a slab, charge in r²SCAN's bands or a semimetal's gap on the k-mesh. They aren't statistical, and leave out the method's own error."}, "search": ["the learned potential PET-MAD, with D3's dispersion, relaxed 32 placings of 2 pairs of endings, and has a work of separation of 4.24 J/m² for this one", "ScAs ends, before relaxing and in one cell of its face, in ScAs, ScAs at 2.7 Å", "VIr₃ ends, before relaxing and in one cell of its face, in VIr, Ir₂ at 1.9 Å"], "other_endings": ["in the same DFT with VIr₃ ending in Ir₂, VIr at 1.9 Å, which ranks 0.12 J/m² behind: contact potential +0.86 eV and work of separation 3.84 J/m², with a bare work function of 5.20 eV for VIr₃ and Ir–As nearest across (its joined cell's furthest atom, of As, moved 0.18 Å)", "another pair of endings ties with the first, in this ranking or in the potential's alone, so its values could have come first"], "bonding": "shortest distance across 2.54 Å (Ir–As, the film's atom first); contacts within 1.17 times their covalent radii and 0.7 Å of both atoms' shortest: Ir–As 13.4 per nm² at 2.54 Å, V–As 13.4 per nm² at 2.70 Å, Ir–Sc 13.4 per nm² at 2.84 Å, V–Sc 13.4 per nm² at 3.02 Å", "structure": {"cell_A": [[3.868, 0.0, 0.0], [0.0, 3.868, 0.0], [0.0, 0.0, 40.32]], "symbols": "Sc As Sc As Sc As Sc As Sc As Ir Ir V Ir Ir Ir V Ir Ir Ir V Ir Ir Ir V Ir", "substrate_atoms": 10, "positions_from_the_learned_potential_A": [[3.87, 0.0, 7.35], [1.94, 1.94, 7.17], [1.93, 1.94, 9.97], [3.87, 0.0, 9.99], [0.0, 0.0, 12.71], [1.93, 1.93, 12.71], [1.94, 1.93, 15.41], [0.0, 3.87, 15.4], [0.0, 3.86, 18.01], [1.94, 1.92, 18.39], [0.01, 3.85, 33.14], [1.94, 1.93, 33.15], [1.95, 3.86, 31.48], [3.87, 1.92, 31.39], [0.0, 3.86, 29.48], [1.94, 1.92, 29.48], [1.94, 3.86, 27.63], [0.0, 1.92, 27.63], [0.0, 3.86, 25.75], [1.94, 1.92, 25.75], [1.94, 3.85, 23.95], [3.87, 1.92, 23.87], [0.0, 3.86, 21.99], [1.94, 1.92, 21.95], [1.94, 3.85, 20.31], [0.0, 1.92, 20.06]], "relaxed_positions_A": [[3.87, 0.0, 7.35], [1.94, 1.94, 7.17], [1.93, 1.94, 9.97], [3.87, 0.0, 9.99], [0.0, 0.0, 12.71], [1.93, 1.93, 12.71], [1.93, 1.93, 15.4], [0.0, 3.87, 15.43], [0.0, 3.86, 18.04], [1.94, 1.93, 18.48], [0.01, 3.86, 33.19], [1.94, 1.93, 33.19], [1.95, 3.86, 31.53], [3.87, 1.92, 31.44], [0.0, 3.86, 29.52], [1.94, 1.93, 29.52], [1.94, 3.86, 27.68], [0.0, 1.93, 27.68], [0.0, 3.86, 25.8], [1.94, 1.93, 25.8], [1.94, 3.86, 24.02], [3.87, 1.93, 23.93], [0.0, 3.86, 22.04], [1.94, 1.93, 22.01], [1.94, 3.86, 20.36], [0.0, 1.93, 20.12]], "largest_force_eV_per_A": 0.019}, "notes_on_the_results": {"warnings": ["ScAs has few states at its Fermi level, which its faces, strain or doping can therefore move, and it's calculated without spin–orbit coupling."]}, "run_times": ["structure search with the learned potential PET-MAD and D3 (26 atoms): 123 s on 16 vCPUs (AMD EPYC).", "r²SCAN+rVV10 relaxation of a slab in our DFT code, 5 runs (10 to 26 atoms): 21 to 61 s each on 16 vCPUs (AMD EPYC, Intel Xeon).", "r²SCAN+rVV10 single point of a slab in our DFT code, 5 runs (10 to 26 atoms): 29 to 168 s each on 16 vCPUs (AMD EPYC, Intel Xeon)."]}